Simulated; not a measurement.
{"formula": "Mn6CoRu5", "space_group": "Immm", "property": "magnetocrystalline anisotropy and orbital moments", "method": {"name": "r²SCAN with spin–orbit coupling, in the projected form, by second variation, summed by tetrahedra, without the spins' canting", "program": "dft", "known_error": "On 20 ferromagnetic metals in our tests, given their measured structures and orders, it had the measured easy direction for 16 and the anisotropy constant within a factor of two for 10, but another order can reverse its sign. r²SCAN has no unique form for spins that can tilt. On 60 random magnets with small cells, in the DFT code but with smearing, older PAW data and coarser k-meshes, the spin–orbit part in its multicollinear form, which we trust less, differed from the projected form's by a median of 21%, and had the other sign for 6."}, "notes": ["These values belong to the calculated collinear order, which may well not be the real one, and another order would have others.", "The anisotropy is for 0 K, and includes the dipolar energy. We haven't tested the orbital moments against measurements.", "An element's sites are numbered as they come in the structure.", "The remaining notes are on the crystal's structure and ground state.", "r²SCAN puts the magnetic metals Cr, Fe and Co too low in energy beside many of their compounds, so one that has been made can seem unstable, most of all where that element is among its competing phases.", "r²SCAN can give a metal moments that are too large, or that the real one lacks, and can choose the wrong order.", "r²SCAN's large moments on Mn made several metals' volumes over 5% too large in our tests."], "caution": "Some of these results are doubtful; see the notes after them.", "values": {"anisotropy_constant_MJ_per_m3": 0.092, "anisotropy_energy_meV_per_magnetic_atom": 0.013, "easy_axis": "a", "hard_axis": "c", "direction_is_clear_of_the_k_point_error": false, "spin_magnetisation_T": 1.46, "orbital_moments_μB": {"spins along a": {"Mn1": 0.025, "Mn2": 0.024, "Co": 0.046, "Ru1": 0.06, "Ru2": 0.06, "Ru3": 0.059}, "spins along b": {"Mn1": 0.022, "Mn2": 0.025, "Co": 0.048, "Ru1": 0.064, "Ru2": 0.056, "Ru3": 0.058}}}, "structure": {"cell": {"a": 4.204, "b": 5.961, "c": 12.602}, "sites": [["Mn", "4g", 0, 0.2398, 0], ["Mn", "8l", 0, 0.2554, 0.3375], ["Co", "2b", 0, 0.5, 0.5], ["Ru", "2c", 0.5, 0.5, 0], ["Ru", "4i", 0, 0, 0.1711], ["Ru", "4j", 0.5, 0, 0.3329]], "relaxed_in": "r²SCAN", "starting_structure": "a calculated one from the Alexandria database"}, "ground_state": {"method": "r²SCAN", "program": "dft", "energy_above_hull_meV_per_atom": 33, "magnetic_order": "ferromagnetic"}, "notes_on_the_results": {"notes": ["Spin–orbit coupling is added to the collinear state by second variation. In r²SCAN the spin moments within atomic spheres are Mn1 3.37, Mn2 3.32, Co 1.47, Ru1 −0.30, Ru2 −0.25, Ru3 −0.37 μB. The magnetic atoms are taken to be those of Mn1, Mn2 and Co.", "The easiest direction comes out as a. Spins along b cost 0.0129 meV per magnetic atom more, and along c, the hardest, 0.0323. The barrier between the first two is K = 0.092 MJ/m³, to within about 0.068 from the k-points and how they are summed. K is too near its error, so which direction is easier isn't settled.", "In meV per magnetic atom, the energy along b less that along a is made of +0.0295 from spin–orbit coupling in second variation with smearing, −0.0191 from removing the smearing and +0.0024 from the dipolar fields between the atoms (without a sample's shape). Half the change in each element's spin–orbit energy is Mn −0.0031, Co −0.0002, Ru +0.0348. That splits what two elements cause together equally between them, and would add up to the first part if second order were exact. The shares leave out what removing the smearing adds, so they are at best a rough guide to which element causes the anisotropy.", "Orbital moments are means over a site's atoms, projected on orthogonalised (Löwdin) atomic orbitals, in second variation, and positive where parallel to the atom's spin.", "The anisotropy field 2|K|/M would be 0.157 T and the hardness 0.23, but no field, magnetic hardness or energy product is given as a value, since K's sign isn't settled.", "The dipolar part is summed over the spin density of the run without spin–orbit coupling. It leaves out each atom's field on itself, taking an atom to be all the points that lie nearest to it. With touching spheres as the atoms, it would be +0.0025 meV per magnetic atom, in place of +0.0024.", "In its projected form, r²SCAN sees the spin density only along the direction that is being tested, so a tilt of the spins away from that direction has no exchange field. Symmetry lets the spins cant when they lie along some of these directions. The projected form leaves out the energy of that canting, which can exceed the whole anisotropy, and reverse its sign.", "The finest k-mesh has 6,561 points. The directions' energies are summed on it by tetrahedra, which have no smearing but converge more slowly with the k-mesh. The density, the spin and orbital moments and the elements' shares have a Gaussian smearing of 0.1 eV. The PAW data and the cutoff, of 561 eV, are the defaults of the DFT code."]}, "run_times": {"this_property": ["r²SCAN single point (12 atoms, 243 k-points, spin-polarised): 16 s on 8 vCPUs (Intel Xeon).", "NumPy and SciPy, dipolar sum over the spin density: 4 s on 8 vCPUs (Intel Xeon).", "r²SCAN single point with force-theorem magnetic anisotropy, continued from the converged state, 2 runs (12 atoms, 243 k-points, spin-polarised): 3.4 min (1,944-point k-mesh for the non-self-consistent bands) and 9.6 min (6,561-point k-mesh for the non-self-consistent bands) on 8 vCPUs (Intel Xeon).", "Together these used 1.8 vCPU-hours."]}}